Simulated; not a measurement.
{"formula": "Ti4Mn2Zn3C3", "space_group": "C2/c", "property": "plasma frequency and Fermi velocity", "method": {"name": "r²SCAN", "program": "The DFT code and BoltzTraP2 26.3.1", "known_error": "In our tests on 28 metals, its plasma frequencies missed the measured ones by 13% in the median and were mostly too high, most of all in the magnets Fe and FeSn, at 1.7 and 2.6 times the measured."}, "notes": ["BoltzTraP2 interpolated the bands from 1469 irreducible k-points. The sums over the Fermi surface are at 300 K, without spin–orbit coupling. The plasma frequency is Drude's, unscreened. All electrons are taken to have one mean free path λ, which isn't calculated. Correlations that make electrons heavier are left out.", "These are the figures of the magnetic order that is given, and can change much with that order.", "The remaining notes are on the crystal's structure and ground state.", "r²SCAN can give a metal moments that are too large, or that the real one lacks, and can choose the wrong order."], "caution": "The crystal's structure or ground state is in some doubt; see the notes after the results.", "values": {"plasma_frequency_eV": 2.5, "rms_fermi_velocity_1e5_m_per_s": 2.87, "resistivity_times_mean_free_path_1e-16_ohm_m2": 25.0, "lowest_plasma_frequency_eV": 1.39, "highest_plasma_frequency_eV": 3.03, "resistivity_times_mean_free_path_along_best_axis_1e-16_ohm_m2": 18.1, "resistivity_times_mean_free_path_along_worst_axis_1e-16_ohm_m2": 63.8, "spin_polarisation_of_current_percent": -24}, "structure": {"cell": {"a": 9.015, "b": 5.179, "c": 13.544, "beta": 102.71}, "sites": [["Ti", "8f", 0.1124, 0.0843, 0.0883], ["Ti", "8f", 0.2213, 0.0829, 0.4116], ["Mn", "8f", 0.0553, 0.4174, 0.9185], ["Zn", "4e", 0, 0.8772, 0.25], ["Zn", "8f", 0.1465, 0.4376, 0.2505], ["C", "4c", 0.25, 0.25, 0], ["C", "8f", 0.0842, 0.2472, 0.4999]], "relaxed_in": "r²SCAN", "starting_structure": "a calculated one from the Open Quantum Materials Database"}, "ground_state": {"method": "r²SCAN", "program": "dft", "energy_above_hull_meV_per_atom": 148, "magnetic_order": "ferromagnetic", "kind_of_order_is_decided_in_this_method": false}, "notes_on_the_results": {"notes": ["The plasma frequency is 3.03 eV along b, 2.76 at 3° from a and 1.39 at 3° from the normal to the ab plane, with a root mean square of 2.50.", "The resistivity times λ is 18.1 × 10⁻¹⁶ Ω m² along b, 20.4 at 3° from a and 63.8 at 3° from the normal to the ab plane, with a harmonic mean of 25.0.", "The mean plasma frequency is 1.54 eV for the majority spin and 1.97 eV for the minority spin, which add in squares. In these sums the two spins have 0.16 and 0.21 states per eV and atom, with root-mean-square velocities of 2.68 and 3.01 × 10⁵ m/s. With one relaxation time, the current's spin polarisation is 24%, in favour of the minority spin.", "The remaining notes are on the crystal's structure and ground state.", "The magnetic order is undecided, since the lowest states are too close to rank with confidence."]}, "run_times": {"this_property": ["r²SCAN single point with band energies, 11 runs (24 atoms, 300 k-points, spin-polarised): from 1.8 min (bands at 70 k-points) to 4.0 min (bands at 320 k-points) on 16 vCPUs (Intel Xeon), summing to 29 min.", "BoltzTraP2, band interpolation and Boltzmann transport, 4 runs (24 atoms, 19 bands): from 4 s (198 irreducible k-points) to 12 s (1,469 irreducible k-points) on 4 vCPUs, summing to 27 s.", "Together these used 7.7 vCPU-hours."]}}